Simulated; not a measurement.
{"formula": "Sc6Co5Pd", "space_group": "Cmmm", "property": "relaxed structure and formation energy", "method": {"name": "r²SCAN", "program": "dft", "known_error": "On magnetic metals in our tests, it missed measured formation enthalpies by 0.08 eV per atom and volumes by 2% on average. Its competing phases and elements may have used any of our builds. Put on one zero, their energies agreed within 0.13 meV per atom in nine of ten, but about one magnetic run in fifty ended in another state."}, "notes": ["A learned potential took the relaxation's first steps, and DFT finished it. No distortion of lower symmetry was looked for, except any that an order of spins or orbitals brings, so the crystal may be unstable against one.", "The hull is built from a list of measured and predicted phases of these elements, in the same method. Most of those were relaxed by a learned potential and then loosely by DFT, which in a few left the potential's cell as it was.", "In our tests the cohesive energies of 22 transition metals missed by 0.4 eV per atom on average, and a compound carries its elements' errors in proportion.", "The states at the Fermi level are averaged over about 0.1 eV.", "A label such as Sc1 counts that element's sites, in the structure's order.", "The formation energy is relative to hcp Sc (ferromagnetic in r²SCAN, unlike the real metal; the moments lower that metal by about 40 meV per Sc atom), ferromagnetic fcc Co (lower in r²SCAN than its usual form) and fcc Pd (ferromagnetic in r²SCAN, unlike the real metal; the moments lower that metal by about 10 meV per Pd atom).", "Our list of phases has no other structure of this formula, so none was compared.", "r²SCAN puts the magnetic metals Cr, Fe and Co too low in energy beside many of their compounds, so one that has been made can seem unstable, most of all where that element is among its competing phases. In our tests, the formation energies of CoSb, Co₂P, Zr₂Co, HfCo₂, FeGe, FeSi and Cr₃Si lay about 0.1 to 0.2 eV per atom above measured ones, but those of Pt's alloys with Cr or Fe (CrPt₃, FePt, FePt₃ and Fe₃Pt) lay about as far below.", "r²SCAN can give a metal moments that are too large, or that the real one lacks, and can choose the wrong order."], "structure": {"cell": {"a": 4.489, "b": 13.458, "c": 6.349}, "sites": [["Sc", "4k", 0, 0, 0.2413], ["Sc", "8n", 0, 0.3295, 0.2464], ["Co", "2b", 0.5, 0, 0], ["Co", "4i", 0, 0.1655, 0], ["Co", "4j", 0, 0.1665, 0.5], ["Pd", "2c", 0.5, 0, 0.5]], "relaxed_in": "r²SCAN", "before_relaxation": {"source": "a calculated one from the Alexandria database", "space_group": "Cmmm", "cell": {"a": 4.446, "b": 13.333, "c": 6.367}, "sites": [["Sc", "4k", 0, 0, 0.2404], ["Sc", "8n", 0, 0.3299, 0.2461], ["Co", "2b", 0.5, 0, 0], ["Co", "4i", 0, 0.1658, 0], ["Co", "4j", 0, 0.1669, 0.5], ["Pd", "2c", 0.5, 0, 0.5]]}}, "values": {"formation_energy_eV_per_atom": -0.405, "energy_above_hull_meV_per_atom": 8, "cohesive_energy_eV_per_atom": 4.73, "band_gap_eV": 0.0, "states_at_fermi_level_per_eV_per_atom": 0.36, "unenhanced_sommerfeld_coefficient_mJ_per_K2_per_mol_of_atoms": 0.85, "density_g_per_cm3": 5.81, "volume_Å3_per_atom": 15.98, "magnetic_order": "ferromagnetic", "kind_of_order_is_decided_in_this_method": true, "net_moment_μB_per_formula_unit": 1.75, "dimensions_of_bonding": 3, "is_polar": false, "nearest_neighbours_Å": {"Sc–Co": 2.7, "Sc–Pd": 2.78}, "neighbours": {"Sc1": "6 Co (2 at 2.70, 2 at 2.72 and 2 at 2.78 Å), 2 Pd at 2.78 Å and 6 Sc (1 at 3.06, 4 at 3.21 and 1 at 3.28 Å)", "Sc2": "7 Co at 2.71 to 2.78 Å, 1 Pd at 2.80 Å and 6 Sc at 3.10 to 3.22 Å", "Co1": "8 Sc (4 at 2.72 and 4 at 2.78 Å), 4 Co at 3.16 Å and 2 Pd at 3.17 Å", "Co2": "8 Sc (2 at 2.70, 2 at 2.71 and 4 at 2.74 Å) and 6 Co (2 at 3.16, 2 at 3.17 and 2 at 3.19 Å)", "Co3": "8 Sc (2 at 2.72, 4 at 2.76 and 2 at 2.78 Å), 2 Pd at 3.17 Å and 4 Co (2 at 3.17 and 2 at 3.18 Å)", "Pd": "8 Sc (4 at 2.78 and 4 at 2.80 Å) and 6 Co at 3.17 Å"}, "lowest_mixture_of_other_formulas": [{"formula": "ScCo", "space_group": "Pm-3m", "share_of_atoms": 0.5, "formation_energy_eV_per_atom": -0.295, "structure_is_from": "the Materials Project"}, {"formula": "Sc3Co2Pd", "space_group": "P4/mmm", "share_of_atoms": 0.5, "formation_energy_eV_per_atom": -0.53, "structure_is_from": "Alexandria"}], "energy_above_that_mixture_meV_per_atom": 8}, "run_times": {"relaxation_and_ground_state": ["The learned potential PET-OMat, first guess at the structure, which DFT may not use (12 atoms): 9 s on 4 vCPUs (AMD EPYC).", "r²SCAN single point, 2 runs (12 atoms, spin-polarised): 31 s (48 k-points) and 70 s (216 k-points, light settings) on 4 vCPUs (AMD EPYC).", "r²SCAN relaxation, 3 runs (spin-polarised): from 21 s (12 atoms, 192 k-points, 5 steps) to 75 s (24 atoms, 96 k-points, 5 steps) on 16 vCPUs (AMD EPYC), summing to 2.0 min.", "r²SCAN single point, 7 runs (12 atoms, 216 k-points, light settings): from 16 s to 2.8 min (spin-polarised) on 4 vCPUs (AMD EPYC), summing to 7.0 min.", "r²SCAN single point, 26 runs (spin-polarised): from 10 s (12 atoms, 240 k-points, light settings) to 62 s (24 atoms, 150 k-points, light settings) on 16 vCPUs (AMD EPYC), summing to 12 min.", "r²SCAN single point with band energies (12 atoms, 480 k-points, bands at 214 k-points, spin-polarised): 31 s on 16 vCPUs (AMD EPYC).", "Together these used 4.6 vCPU-hours."]}}